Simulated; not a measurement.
{"formula": "WN", "space_group": "P-6m2", "property": "thermal expansion", "method": {"name": "harmonic phonons by finite displacements in r²SCAN", "program": "Our DFT code for the forces and phonopy 4.13 for the interpolation, with our own scripts for the force constants and sums", "known_error": "In our tests of r²SCAN, 11 of 136 crystals with a measured structure had an imaginary mode, and in 7 crystals whose lowest mode was at 20i to 73i cm⁻¹, VASP's lay within 9 cm⁻¹ of it."}, "notes": ["The electrons are smeared by 0.15 eV, which weakens any anomaly that comes from the Fermi surface.", "In a metal an imaginary mode can depend on the functional: in our test on a compound without moments, one of about 70i cm⁻¹ in r²SCAN was a real 75 in PBEsol.", "The k-points can move a metal's low modes far: in our tests a denser mesh raised one by half in one metal, and made a large imaginary one real in another.", "The values leave out spin–orbit coupling.", "The remaining notes are on the crystal's structure and ground state.", "A real form can lie above another if it is made at high pressure or temperature. DFT can also misrank two forms, as r²SCAN puts rutile above anatase, and hcp Co above bcc."], "structure": {"cell": {"a": 2.852, "c": 2.891}, "sites": [["W", "1a", 0, 0, 0], ["N", "1d", "1/3", "2/3", 0.5]], "relaxed_in": "r²SCAN", "starting_structure": "a calculated one from the Materials Project"}, "values": {"mean_linear_expansion_at_300_K_1e-6_per_K": null}, "ground_state": {"method": "r²SCAN", "program": "our DFT code", "energy_above_hull_meV_per_atom": 326, "magnetic_order": "none"}, "notes_on_the_results": {"notes": ["No expansion was calculated, since the quasi-harmonic approximation needs every phonon to be real.", "There are imaginary modes at 1 of the 13 wavevectors that were calculated. The lowest calculated mode is 214i cm⁻¹ at K. It has 100% of its kinetic energy on N, and moves the atoms mostly along c. N moves furthest. So the crystal, as calculated, would distort at 0 K, unless zero-point motion prevents it. Heat can make such a structure stable, which harmonic phonons can't show.", "The remaining notes are on the crystal's structure and ground state.", "The crystal lies 326 meV per atom above another structure of this formula, one from OQMD in space group Pm-3m."]}, "run_times": {"this_property": ["Our DFT code, r²SCAN single point, 2 runs (2 atoms): 5 s (24×24×24 k-mesh) and 15 s (13,524 k-points) on 4 vCPUs.", "Our DFT code, r²SCAN single point, 29 runs: from 18 s (2 atoms, 24×24×24 k-mesh) to 82 s (8 atoms, 3,456 k-points) on 16 vCPUs, summing to 26 min.", "phonopy, phonon spectrum and thermal properties from given force constants (2 atoms): 2 s on 4 vCPUs (Intel Xeon).", "phonopy, phonon density of states from given force constants (2 atoms): 3 s on 4 vCPUs (Intel Xeon).", "Together these used 6.8 vCPU-hours."]}}